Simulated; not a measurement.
{"formula": "LaGaO3", "space_group": "Pnma", "property": "how the gap and the moments change with volume and pressure", "method": {"name": "a calculation under pressure, starting from the crystal as relaxed in rVV10", "program": "VASP 6.6.1", "run_in": "rVV10", "as_run": ["VASP calculated the response to pressure, in rVV10."], "in_general": "The crystal is held at 2% less and more volume, or 1% if its gap is narrow, with its shape and atoms relaxed, in the ground state's own method and magnetic order. The gap is that method's own, and not a hybrid's. No slope counts where the two sides differ widely, as when another band edge or spin state takes over. Our DFT code or VASP gives each cell's forces, stress, moments and levels. Our DFT code relaxes the atoms, and our own scripts do so for VASP, whose stress they correct for its cutoff. They also choose the cells and take differences."}, "values": {"gap's_slope_with_the_logarithm_of_the_volume_in_eV": -9.66, "gap's_slope_with_pressure_in_meV_per_GPa": 63.2, "least_direct_gap's_slope_with_the_logarithm_of_the_volume_in_eV": -9.82, "growth_of_the_moments_for_1%_more_volume_in_%": null, "bulk_modulus_under_hydrostatic_pressure_in_GPa": 153}, "structure": {"cell": {"a": 5.606, "b": 7.921, "c": 5.6}, "sites": [["La", "4c", 0.0308, 0.25, 0.4933], ["Ga", "4a", 0, 0, 0], ["O", "4c", -0.0137, 0.25, 0.9242], ["O", "8d", 0.2168, 0.5407, 0.7174]], "relaxed_in": "rVV10", "starting_structure": "a measured one from the Crystallography Open Database"}, "notes_on_the_results": {"notes": ["VASP calculated the response to pressure, in rVV10.", "Under pressure: with 2% less and more volume (steps of 0.02 in ln V), and the shape and atoms relaxed, the pressure changes by +3.15 and −2.96 GPa, which is a bulk modulus of 153 GPa. Each 1% of volume changes a by 0.42%, b by 0.33% and c by 0.24%.", "The rVV10 gap changes by +199 meV when squeezed and by −188 meV when stretched, so dE/d ln V is −9.66 eV and dE/dP is 63.2 meV per GPa.", "The least direct gap changes by +201 meV when squeezed and by −192 meV when stretched, so its dE/d ln V is −9.82 eV and its dE/dP is 64.3 meV per GPa."]}, "run_times": {"this_calculation": ["The learned potential PET-OMat, finite-difference Hessian to precondition DFT's relaxation, 8 runs (20 atoms): 9 to 10 s each on 4 vCPUs (AMD EPYC), summing to 76 s.", "VASP, rVV10 relaxation in a fixed cell, 8 runs (20 atoms, 150 k-points): from 5.1 min (2 steps) to 9.3 min (4 steps) on 32 vCPUs, summing to 56 min.", "VASP, rVV10 single point with band energies, 3 runs (20 atoms, 36 k-points): from 2.9 min (bands at 48 k-points) to 3.1 min (bands at 41 k-points) on 32 vCPUs, summing to 9.0 min.", "Together these used 35 vCPU-hours."]}}